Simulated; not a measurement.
{"formula": "Ce4N2Te2S", "space_group": "C2/m", "property": "band gap", "method": {"name": "HSE06, without phonons or spin–orbit coupling", "program": "dft", "known_error": "We have no test on such magnets, and in our tests on 44 magnetic insulators of 3d metals HSE06 missed the measured gap by 0.7 eV on average."}, "notes": ["Spin–orbit coupling, which is left out, may narrow this gap.", "In our tests on 257 tellurides, it took 0.2 eV off the gap in the median, and up to 0.6.", "HSE06 with spin–orbit coupling isn't set up here for magnets.", "The remaining notes are on the crystal's structure and ground state.", "r²SCAN leaves the 4f electron of trivalent Ce at the Fermi level, which can make an insulator a metal. A partly filled 4f shell has several states in r²SCAN, and a calculation can end in one that is up to 0.1 eV per atom above the lowest.", "r²SCAN can give a metal moments that are too large, or that the real one lacks, and can choose the wrong order."], "caution": "The crystal's structure or ground state is in some doubt; see the notes after the results.", "values": {"band_gap_eV": 0.7, "gap_type": "direct", "valence_top_at": "Γ", "conduction_bottom_at": "Γ", "least_direct_gap_eV": 0.7, "band_gap_with_spin_orbit_eV": null}, "structure": {"cell": {"a": 15.593, "b": 4.105, "c": 7.59, "beta": 110.03}, "sites": [["Ce", "4i", 0.2112, 0, 0.154], ["Ce", "4i", 0.4646, 0, 0.2342], ["N", "4i", 0.3256, 0, 0.0206], ["Te", "4i", 0.1326, 0, 0.5379], ["S", "2a", 0, 0, 0]], "relaxed_in": "r²SCAN", "starting_structure": "a calculated one from the Alexandria database"}, "ground_state": {"method": "r²SCAN", "program": "dft", "energy_above_hull_meV_per_atom": 0, "band_gap_eV": 0.0, "band_gap_with_spin_orbit_eV": 0.0, "magnetic_order": "ferromagnetic", "kind_of_order_is_decided_in_this_method": false}, "notes_on_the_results": {"notes": ["Both edges belong to the majority spin.", "The structure was relaxed as a metal's, since r²SCAN leaves it no gap.", "The remaining notes are on the crystal's structure and ground state.", "The magnetic order is undecided, since the lowest states are too close to rank with confidence."]}, "run_times": {"this_property": ["HSE06 single point with band energies, 3 runs (9 atoms, 80 k-points, spin-polarised): from 11 min to 16 min (both of those: bands at 9 k-points) on 16 vCPUs, summing to 40 min.", "PBEsol+U single point, with its SCF unconverged (9 atoms, 12 k-points, spin-polarised): 2.8 min on 4 vCPUs (Intel Xeon).", "PBEsol+U single point, 2 runs (9 atoms, 12 k-points, spin-polarised): 20 s to 2.6 min each on 4 vCPUs (Intel Xeon).", "PBEsol+U search for the lowest filling of the orbitals (9 atoms, 12 k-points, spin-polarised, light settings): 46 s on 4 vCPUs (Intel Xeon).", "Together these used 11 vCPU-hours."]}}